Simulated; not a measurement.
{"formula": "Ag2ZnGeS4", "space_group": "Pmn2_1", "property": "effective masses", "method": {"name": "r²SCAN without spin–orbit coupling or phonons, as the bare bands' conductivity masses, averaged over each edge's carriers at 300 K", "program": "The DFT code and BoltzTraP2 26.3.1", "known_error": "In our tests against HSE06 with spin–orbit coupling, r²SCAN's mean masses were 8% off for the electrons of 12 semiconductors and 13% off for the holes of nine, which were mostly too light."}, "notes": ["A carrier's mass is the harmonic mean over directions.", "The distance to the next band is the least at one k-point, among the states within 0.1 eV of the edge.", "The remaining notes are on the crystal's structure and ground state.", "r²SCAN puts Cu's and Ag's filled d levels too high, so such a compound's gap is typically 0.6 to 1.1 eV too narrow, and can close."], "caution": "The crystal's structure or ground state is in some doubt; see the notes after the results.", "values": {"electron_mass_mₑ": 0.21, "electron_masses_by_direction_mₑ": {"along a": 0.19, "along c": 0.21, "along b": 0.22}, "electron_density_of_states_mass_mₑ": 0.2, "effective_density_of_conduction_states_at_300_K_per_cm3": 2.2e+18, "conduction_bottom_at": "Γ", "distance_to_the_next_conduction_band_eV": 0.84, "hole_mass_mₑ": 0.93, "hole_masses_by_direction_mₑ": {"along a": 0.4, "along c": 2.5, "along b": 3.2}, "hole_density_of_states_mass_mₑ": 1.5, "effective_density_of_valence_states_at_300_K_per_cm3": 4.5e+19, "valence_top_at": "Γ", "distance_to_the_next_valence_band_eV": 0.04}, "structure": {"cell": {"a": 7.453, "b": 7.087, "c": 6.503}, "sites": [["Ag", "4b", 0.2415, 0.1664, 0], ["Zn", "2a", 0, 0.3575, 0.479], ["Ge", "2a", 0, 0.6608, 0.9849], ["S", "2a", 0, 0.3776, 0.8409], ["S", "2a", 0, 0.6519, 0.3273], ["S", "4b", 0.2446, 0.8229, 0.8868]], "relaxed_in": "r²SCAN", "starting_structure": "a calculated one from the Alexandria database"}, "ground_state": {"method": "r²SCAN", "program": "dft", "energy_above_hull_meV_per_atom": 13, "magnetic_order": "none"}, "notes_on_the_results": {"notes": ["The remaining notes are on the crystal's structure and ground state.", "The crystal lies 13 meV per atom above another structure of this formula, one from the Materials Project in space group I-4."]}, "run_times": {"this_property": ["r²SCAN single point with band energies, 6 runs (16 atoms, 36 k-points): from 14 s (bands at 39 k-points) to 88 s (bands at 320 k-points) on 16 vCPUs (AMD EPYC), summing to 4.8 min.", "BoltzTraP2, band interpolation and Boltzmann transport (16 atoms, 5 bands, 522 irreducible k-points): 8 s on 4 vCPUs (AMD EPYC).", "Together these used 77 vCPU-minutes."]}}